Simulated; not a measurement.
{"formula": "NaLi3GeO4", "space_group": "I4_1/a", "property": "spin–orbit splittings at the band edges", "method": {"name": "r²SCAN with spin–orbit coupling", "program": "dft", "known_error": "In our tests on 11 semiconductors with no atom heavier than tellurium, r²SCAN's split-off energies were typically 5% under the measured ones (in Carrier and Wei, arXiv:cond-mat/0403409), while its gaps are usually too narrow, and its spin splittings have had only one test against measurement (Sakano et al., arXiv:1205.3005)."}, "notes": ["The bands, and so the gap, were made self-consistent with spin–orbit coupling, with no atom moved.", "The crystal has an inversion, which with time reversal keeps every level twofold, so no band's spins are split.", "Coordinates of k are in the reciprocal axes of the conventional cell.", "The remaining notes are on the crystal's structure and ground state.", "The gap in r²SCAN is typically 20 to 30% too narrow, by our tests."], "structure": {"origin_choice": 2, "cell": {"a": 11.02, "c": 12.715}, "sites": [["Na", "16f", 0.227, 0.011, 0.408], ["Li", "16f", 0.0089, 0.1053, 0.3186], ["Li", "16f", 0.0219, 0.0933, 0.0563], ["Li", "16f", 0.0285, 0.0873, 0.5635], ["Ge", "16f", 0.0333, 0.0743, 0.8072], ["O", "16f", 0.0529, 0.4022, 0.9215], ["O", "16f", 0.0608, 0.421, 0.6955], ["O", "16f", 0.082, 0.4218, 0.1842], ["O", "16f", 0.0861, 0.4147, 0.4483]], "relaxed_in": "r²SCAN", "starting_structure": "a measured one from the Crystallography Open Database"}, "values": {"r²SCAN_gap_without_the_coupling_eV": 4.56, "r²SCAN_gap_with_the_coupling_eV": 4.56, "valence_top_at": "near k = (0, 0, 0.5)", "conduction_bottom_at": "Γ", "valence_spin_splitting_meV": 0, "valence_spin_splitting_coefficient_α_eV_Å": 0, "conduction_spin_splitting_meV": 0, "conduction_spin_splitting_coefficient_α_eV_Å": 0}, "ground_state": {"method": "r²SCAN", "program": "dft", "energy_above_hull_meV_per_atom": 0, "magnetic_order": "none"}, "notes_on_the_results": {"notes": ["Without the coupling, neither edge is a threefold level that lies clear of the other bands, so no split-off energy is given."]}, "run_times": {"this_property": ["r²SCAN+SOC single point with band energies (72 atoms, 16 k-points, with a search for the band edges over many further k-points): 46 s on 16 vCPUs (AMD EPYC)."]}}